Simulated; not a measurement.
{"formula": "TaNbW", "space_group": "C2/m", "property": "orbital make-up of the electronic states", "method": {"name": "r²SCAN, with Löwdin's projections of the states", "program": "our DFT code", "known_error": "In our tests on 61 crystals, our DFT code and VASP agreed within 0.05 eV on a centre and 1 point on a share nine times in ten, but another choice of orbitals often changes a share by 10 to 60% of itself, and typically moves a centre by 0.1 eV, or by 0.3 for an early metal's d and 0.7 for a metal's p."}, "notes": ["Our DFT code projects the states on free atoms' orbitals, made orthogonal by Löwdin's method, and our own script averages over energy, so counts and shares are approximate.", "A shell's centre is the mean energy of the middle 80% of its filled states, over all its element's atoms, and its marks are the means around their 10% and 90% points. Its count includes its share of the bonds, so a formally empty shell has one too.", "Energies are from the Fermi level, and states are counted down to −17 eV. A shell may have gaps between its marks, so its centre is a mean and needn't be a level. Weight in a distant band can pull a mark far out, and the centre too.", "Densities of states are of both spins, and are converged to about 5%, except beside narrow peaks and in dips. Those at the Fermi level are averaged over about 0.1 eV, so beside a steep edge they take in its tail.", "The rest of the states lies in shells that aren't named, such as most elements' outer s, or in no orbital, as between the atoms. Most metals' empty p shells aren't projected on, so their neighbours' counts and shares take in part of that weight.", "These states are calculated without spin–orbit coupling, which would split Ta 5d and W 5d."], "caution": "The crystal's structure or ground state is in some doubt; see the notes after the results.", "values": {"filled_shells": {"Ta 5d": {"electrons_per_atom": 4.0, "centre_eV": -1.96, "lower_mark_eV": -4.0, "upper_mark_eV": -0.4}, "Nb 4d": {"electrons_per_atom": 4.3, "centre_eV": -1.89, "lower_mark_eV": -3.9, "upper_mark_eV": -0.4}, "W 5d": {"electrons_per_atom": 5.0, "centre_eV": -2.0, "lower_mark_eV": -3.9, "upper_mark_eV": -0.5}}, "states_at_the_fermi_level_per_eV_per_atom": 0.93, "mean_states_per_eV_per_atom_in_ranges_from_the_fermi_level": {"−1.5 to 0 eV": 1.31, "−0.3 to 0 eV": 1.11, "0 to 0.3 eV": 0.77, "0 to 1.5 eV": 0.46}, "shares_at_the_fermi_level_percent": {"W 5d": 30, "Ta 5d": 28, "Nb 4d": 27, "the rest": 15}, "states_at_the_fermi_level_per_eV_per_atom_of_its_element": {"Ta 5d": 0.77, "Nb 4d": 0.76, "W 5d": 0.85}}, "structure": {"cell": {"a": 10.329, "b": 3.242, "c": 6.487, "beta": 108.03}, "sites": [["Ta", "4i", 0.1599, 0, 0.0805], ["Nb", "4i", 0.1623, 0, 0.5807], ["W", "4i", 0.4979, 0, 0.2502]], "relaxed_in": "r²SCAN", "starting_structure": "a calculated one from the Alexandria database"}, "ground_state": {"method": "r²SCAN", "program": "our DFT code", "energy_above_hull_meV_per_atom": 19, "magnetic_order": "none"}, "notes_on_the_results": {"notes": ["Within 1.5 eV of the Fermi level the density of states, per eV and atom and averaged over about 0.1 eV, is highest (1.56) at −0.60 eV. It stays above half of that from −2.23 to +0.13 eV, which reaches beyond those 1.5 eV. Within 1.5 eV of the Fermi level it is lowest (0.31) at +0.85 eV.", "The remaining notes are on the crystal's structure and ground state.", "Learned potentials relaxed some other structures of this formula and put them higher, and DFT didn't calculate them, so one may still be lower."]}, "run_times": {"this_property": ["Our DFT code, r²SCAN single point with density of states (6 atoms, 864 k-points, 4,851-point k-mesh for the density of states): 56 s on 16 vCPUs (Intel Xeon)."]}}